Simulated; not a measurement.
{"material": "amorphous As₂₆Te₄₀Se₃₄", "nominal_atomic_percent": {"As": 26.0, "Se": 34.0, "Te": 40.0}, "how_its_cells_were_made": "A learned potential (a NEP) cooled 6 melts of about 100 atoms (starting temperature 1200 K) at 0.7 K/ps, under 0.3 GPa, and another, PET-MAD, annealed them. VASP, in r²SCAN+rVV10 without spin, then relaxed each glass's atoms and volume at 0 K. The melts were cooled under a load, which was chosen to bring six trial glasses near their measured densities. So fast a quench leaves more disorder than a real glass has, and the composition may really crystallise or unmix.", "cell": "Number 1 of 6. One cell's values scatter about the glass's.", "atoms_in_the_cell": {"As": 26, "Se": 34, "Te": 40}, "structure": {"method": "A learned potential's quench, last relaxed in r²SCAN+rVV10 by our DFT code.", "cubic_cell_side_angstrom": 14.726, "positions_angstrom": {"As": [[9.69, 4.03, 4.74], [6.33, 4.68, 13.24], [3.17, 3.84, 2.13], [12.55, 3.56, 6.9], [0.9, 0.12, 5.93], [7.05, 12.1, 8.43], [3.02, 0.82, 11.13], [13.44, 5.39, 1.17], [9.51, 3.31, 13.33], [0.57, 5.35, 13.11], [4.79, 0.1, 7.52], [12.9, 3.89, 11.17], [9.04, 9.97, 13.23], [0.65, 2.06, 8.77], [10.36, 1.16, 12.41], [12.8, 14.52, 3.54], [6.28, 11.78, 1.31], [0.74, 0.92, 1.66], [9.76, 13.25, 1.84], [6.39, 3.18, 7.54], [9.64, 12.23, 5.94], [8.89, 6.82, 8.59], [2.05, 12.39, 12.01], [5.74, 8.03, 12.93], [5.59, 5.81, 9.77], [13.15, 7.3, 6.72]], "Se": [[9.22, 1.7, 4.37], [13.49, 1.94, 2.68], [10.12, 3.45, 7.07], [1.0, 14.45, 8.32], [4.01, 1.39, 13.29], [12.95, 5.8, 12.73], [7.34, 4.62, 4.91], [0.22, 13.58, 2.78], [0.91, 14.47, 12.01], [5.28, 1.83, 5.88], [11.4, 4.21, 1.43], [5.42, 2.98, 1.91], [12.65, 1.92, 12.56], [6.85, 13.76, 6.74], [10.53, 0.65, 0.87], [7.23, 2.5, 13.11], [9.76, 7.83, 12.14], [3.69, 8.97, 5.03], [9.71, 7.41, 6.39], [11.66, 11.94, 1.16], [12.91, 2.03, 8.73], [0.78, 3.71, 11.42], [0.8, 7.37, 6.17], [3.41, 5.03, 4.3], [13.04, 5.48, 8.31], [8.44, 10.58, 7.23], [7.43, 10.79, 11.6], [13.2, 0.04, 5.88], [0.23, 3.78, 0.28], [4.08, 13.45, 10.7], [12.4, 6.25, 4.64], [3.71, 6.76, 10.91], [8.14, 12.7, 0.1], [2.48, 1.79, 3.21]], "Te": [[9.67, 10.06, 2.78], [13.12, 13.57, 14.46], [7.21, 10.96, 3.67], [9.07, 13.12, 9.92], [12.98, 10.41, 11.64], [8.48, 1.74, 1.93], [9.57, 1.77, 9.95], [14.58, 5.32, 3.68], [11.9, 8.26, 0.22], [5.78, 1.42, 9.54], [7.46, 7.19, 4.99], [2.7, 11.28, 7.43], [9.96, 4.4, 10.96], [2.8, 10.67, 2.97], [6.51, 5.13, 1.14], [0.62, 11.25, 14.32], [0.94, 7.65, 2.33], [13.43, 9.16, 2.39], [3.77, 7.56, 14.65], [6.58, 8.08, 8.91], [4.65, 7.17, 3.52], [10.48, 8.53, 9.8], [0.51, 11.02, 10.11], [1.92, 8.95, 13.14], [11.57, 10.64, 5.14], [10.89, 13.6, 7.89], [5.19, 14.02, 2.33], [3.81, 3.91, 13.03], [4.3, 12.54, 4.47], [1.27, 2.73, 6.29], [3.3, 9.04, 9.35], [1.68, 6.91, 8.55], [4.97, 10.47, 12.4], [7.44, 8.75, 0.19], [10.01, 6.4, 1.02], [0.42, 11.2, 5.9], [11.81, 12.84, 12.09], [2.73, 12.83, 0.74], [4.34, 4.83, 7.71], [13.13, 10.87, 7.71]]}}, "density": {"method": "The volume that VASP's r²SCAN+rVV10 gave after the learned potential's quench.", "known_error": "It was about 4% under the measured density in 32 chalcogenide glasses and films.", "g_per_cm3": 5.06}, "thermal_conductivity": {"method": "Calculated by the harmonic theory of Allen and Feldman, in r²SCAN+rVV10 without spin, by our plane-wave PAW DFT code. That relaxed the cell's atoms again at its volume, to 0.003 eV/Å, and found its force constants by perturbation theory, at 300 eV and Γ. They were interpolated to 4×4×4 wavevectors. The long-ranged forces of the Born charges are left out in this cell, where the filled and empty levels at that k-point, which may be a defect's, lie within 0.5 eV, and the levels there are smeared by 0.05 eV. A mode's diffusivity sums its couplings to the others by the heat flux, and we gave that sum's delta function a Gaussian's standard deviation of 0.31 meV, which is four spacings of the lower half of the modes. The modes have Bose–Einstein statistics, and the structure is frozen at every temperature. Anharmonicity, the long free paths of sound waves, any electrons' heat and a film's interfaces are left out.", "known_error": "It usually reads low, and it failed its check on changes. For about 35 chalcogenide glasses and films at room temperature, it gave a median of about 0.75 of the measured value, and 0.6 to 1.15 for eight in ten. Most bulk selenides read about 0.7, as did Ge₂Sb₂Te₅, the best-measured film, while one laboratory's films and two Te-rich glasses mostly read high. It followed the changes among bulk Ge–Ga–Se glasses, but among like tellurides it did worse than assuming none. Other temperatures are unchecked, and many such glasses soften or crystallise below 600 K.", "cautions": ["Some of these results are doubtful; see the notes after them."], "at_300_k_w_per_m_k": 0.135, "along_x_y_and_z_at_300_k_w_per_m_k": [0.153, 0.117, 0.137], "by_temperature_w_per_m_k": {"100 K": 0.128, "150 K": 0.132, "200 K": 0.134, "250 K": 0.135, "300 K": 0.135, "400 K": 0.136, "500 K": 0.136, "600 K": 0.136}, "notes_on_the_results": {"cautions": ["In this cell, some interpolated modes away from Γ are imaginary, and are left out."]}}, "run_times": ["r²SCAN+rVV10 relaxation, perturbation theory and Allen–Feldman sums in our DFT code (100 atoms): 1,131 s on 16 vCPUs (AMD EPYC)."]}